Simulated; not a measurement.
{"formula": "Sc4Rh2PdCu", "space_group": "R-3m", "property": "optical response and colour of a metal", "method": {"name": "r²SCAN", "program": "dft", "known_error": "In our tests on 21 metals, its reflectance near 633 nm missed the measured one by 4 percentage points in the median, but by 19 to 28 in copper, TiN and AuAl₂, and in an earlier test by 38 in VN."}, "notes": ["The spectrum is that of independent particles, without local fields or spin–orbit coupling. The free electrons' damping isn't calculated, but taken as 0.1 eV. The transitions between bands are smeared by 0.1 eV, and their lifetimes, which would smooth peaks and dips, are left out.", "A reflectance is a flat surface's at normal incidence, and the colour is that of its mirror reflection in daylight. They and ε are means over polarisations. The film is free-standing and has that mean ε, and the sunlight is AM1.5G. The sphere is far smaller than the wavelength, and a value for a range is a mean over photon energy. The dip is the lowest clear local minimum from 390 to 750 nm, and its place is only rough.", "The lowest plasmon is taken as the first energy at which ε₁ rises through zero with an ε₂ under 2, or under 5 if that zero is sharp. The strongest peak of energy loss can lie far higher. Over 8 eV ε₁ often grazes zero, so the plasmon can be many eV wide, and another zero could have counted. Its energy hasn't been tested against measurement."], "values": {"unscreened_plasma_energy_of_free_electrons_eV": 4.93, "polarisation_of_plasmon_and_onset": "none, as they are those of the mean ε", "lowest_plasmon_eV": 12.13, "interband_onset_eV": null, "reflectance_percent": {"450 nm": 31, "550 nm": 47, "633 nm": 52, "650 nm": 53}, "permittivity_at_633_nm": {"ε1": -3.9, "ε2": 10}, "dip_in_reflectance": {"wavelength_nm": 480, "reflectance_percent": 29}, "interband_ε2": {"0.5 eV": 102, "0.75 eV": 39, "1 eV": 22, "1.25 eV": 12, "1.5 eV": 9.1, "2 eV": 9.6, "3 eV": 7.2, "5 eV": 14}, "plasmonic_quality_−ε1/ε2_at_633_nm": 0.39, "colour_CIELAB": {"L*": 73, "a*": 4, "b*": 19, "C*": 19}, "sunlight_absorbed_by_an_opaque_piece_percent": 39, "daylight_through_a_10_nm_film_percent": 47, "width_of_hyperbolic_range_eV": 0.0, "absorption_of_a_small_sphere_in_water_um2_per_um3": {"400 to 700 nm": 25, "700 to 1350 nm": 7.3}, "mean_interband_ε2_from_800_to_2500_nm": 30}, "structure": {"cell": {"a": 4.575, "c": 22.49}, "sites": [["Sc", "6c", 0, 0, 0.1258], ["Sc", "6c", 0, 0, 0.376], ["Rh", "6c", 0, 0, 0.2499], ["Pd", "3a", 0, 0, 0], ["Cu", "3b", 0, 0, 0.5]], "relaxed_in": "r²SCAN", "starting_structure": "a calculated one from the Alexandria database"}, "ground_state": {"method": "r²SCAN", "program": "dft", "energy_above_hull_meV_per_atom": 14, "magnetic_order": "none"}, "notes_on_the_results": {"notes": ["The free electrons' plasma energy is 4.93 eV (4.9 across c and 5.0 along c). The mean ε₁ first rises through zero at 2.44 eV, but with an ε₂ of 6.0 that is too damped to count as a plasmon. The lowest zero that is sharp, or has little loss, is the plasmon at 12.13 eV.", "Up to 8 eV, the mean ε₂ of the transitions between bands has a local peak of 16 at 4.6 eV. It is already over 1 at 0.3 eV, the lowest energy that is looked at, so no onset is given. A clear window, in which it stays under 1 just above the plasmon, is looked for only where the plasmon lies under 5 eV.", "Between 0.5 and 5 eV, a small sphere of it in water absorbs with its most prominent peak at 2.34 eV, where its cross-section for each volume is 35 μm² per μm³ and ε is −1.6 + 6.5i for the polarisation that absorbs most. The sphere's plasmon needs ε₁ near −3.5 and a small ε₂."]}, "run_times": {"this_property": ["r²SCAN single point with independent-particle optics (8 atoms, 500 k-points, 135 bands, k·p interpolation between the k-points): 51 s on 4 vCPUs (AMD EPYC)."]}}